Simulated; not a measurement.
{"formula": "ZrNi", "space_group": "Pnma", "property": "relaxed structure and formation energy", "method": {"name": "r²SCAN", "program": "dft", "known_error": "On alloys and other crystals with few anions or none in our tests, it missed measured formation enthalpies by 0.05 eV per atom and volumes by 1.5% on average. Its competing phases and elements may have used any of our builds. Put on one zero, their energies agreed within 0.13 meV per atom in nine of ten, but about one magnetic run in fifty ended in another state."}, "notes": ["A learned potential took the relaxation's first steps, and DFT finished it. No distortion of lower symmetry was looked for, except any that an order of spins or orbitals brings, so the crystal may be unstable against one.", "The hull is built from a list of measured and predicted phases of these elements, in the same method. Most of those were relaxed by a learned potential and then loosely by DFT, which in a few left the potential's cell as it was.", "In our tests the cohesive energies of 22 transition metals missed by 0.4 eV per atom on average, and a compound carries its elements' errors in proportion.", "The states at the Fermi level are averaged over about 0.1 eV.", "The formation energy is relative to ω-Zr (lower in r²SCAN than its usual form) and ferromagnetic fcc Ni."], "structure": {"cell": {"a": 6.302, "b": 4.152, "c": 5.063}, "sites": [["Zr", "4c", 0.1827, 0.25, 0.1415], ["Ni", "4c", 0.0395, 0.25, 0.6417]], "relaxed_in": "r²SCAN", "before_relaxation": {"source": "a calculated one from the Alexandria database", "space_group": "Pnma", "cell": {"a": 6.368, "b": 4.183, "c": 5.08}, "sites": [["Zr", "4c", 0.1814, 0.25, 0.1352], ["Ni", "4c", 0.0405, 0.25, 0.6384]]}}, "values": {"formation_energy_eV_per_atom": -0.445, "energy_above_hull_meV_per_atom": 11, "cohesive_energy_eV_per_atom": 5.62, "band_gap_eV": 0.0, "states_at_fermi_level_per_eV_per_atom": 0.58, "unenhanced_sommerfeld_coefficient_mJ_per_K2_per_mol_of_atoms": 1.38, "density_g_per_cm3": 7.52, "volume_Å3_per_atom": 16.56, "magnetic_order": "none", "dimensions_of_bonding": 3, "is_polar": false, "nearest_neighbours_Å": {"Ni–Ni": 2.57, "Zr–Ni": 2.67}, "neighbours": {"Zr": "7 Ni at 2.67 to 2.73 Å and 8 Zr (2 at 3.34, 4 at 3.38 and 2 at 3.42 Å)", "Ni": "2 Ni at 2.57 Å and 7 Zr at 2.67 to 2.73 Å"}, "lowest_mixture_of_other_formulas": [{"formula": "Zr7Ni10", "space_group": "Cmce", "share_of_atoms": 0.654, "formation_energy_eV_per_atom": -0.432, "structure_is_from": "the Materials Project"}, {"formula": "Zr2Ni", "space_group": "I4/mcm", "share_of_atoms": 0.346, "formation_energy_eV_per_atom": -0.305, "structure_is_from": "the Materials Project"}], "energy_above_that_mixture_meV_per_atom": -57}, "measured": ["Measured on NiZr (CrB type, Cmcm): Sommerfeld coefficient 2 mJ/(K²·mol of atoms).", "Measured on NiZr (CrB type, Cmcm): band gap 0 eV (a metal, no gap).", "Measured on NiZr (B33 (CrB type), Cmcm): cohesive energy 5.88 eV per atom.", "Measured on NiZr (Cmcm): formation enthalpy -101 kJ/mol (298 K, direct synthesis calorimetry).", "Measured on ZrNi (Cmcm): formation enthalpy -101 kJ/mol, or -0.523 eV per atom (give or take 0.016, by direct synthesis calorimetry).", "Measured on ZrNi (Cmcm): volume 16.65 Å³/atom (diffraction)."], "notes_on_the_results": {"notes": ["The crystal lies 11 meV per atom above another structure of this formula, a measured one (COD 2310219) in space group Cmcm. That structure has a formation energy of −0.456 eV per atom and 16.6 Å³ per atom, and is listed with 4 atoms in its primitive cell. On its own mesh of k-points, that structure's gap is zero in r²SCAN.", "No lower state came from starting with parallel or opposed spins."]}, "run_times": {"relaxation_and_ground_state": ["The learned potential PET-OMat, first guess at the structure, which DFT may not use (8 atoms): 14 s on 4 vCPUs (AMD EPYC).", "r²SCAN single point, 10 runs (8 atoms): from 6 s (288 k-points, light settings) to 25 s (240 k-points, spin-polarised, light settings) on 4 vCPUs (AMD EPYC), summing to 2.5 min.", "r²SCAN single point, 2 runs (16 atoms, 144 k-points, spin-polarised, light settings): 12 to 17 s each on 16 vCPUs.", "r²SCAN relaxation (8 atoms, 300 k-points, 9 steps): 13 s on 16 vCPUs (AMD EPYC).", "r²SCAN single point with band energies (8 atoms, 336 k-points, bands at 300 k-points): 10 s on 16 vCPUs (AMD EPYC).", "Together these used 25 vCPU-minutes."]}}